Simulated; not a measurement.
{"formula": "CsKPbCl6", "space_group": "P312", "property": "spin–orbit splittings at the band edges", "method": {"name": "r²SCAN with spin–orbit coupling", "program": "dft", "known_error": "In our tests on 11 semiconductors with no atom heavier than tellurium, r²SCAN's split-off energies were typically 5% under the measured ones (in Carrier and Wei, arXiv:cond-mat/0403409), while its gaps are usually too narrow, and its spin splittings have had only one test against measurement (Sakano et al., arXiv:1205.3005)."}, "notes": ["The bands, and so the gap, were made self-consistent with spin–orbit coupling, with no atom moved.", "Coordinates of k are in the reciprocal axes of the conventional cell.", "The remaining notes are on the crystal's structure and ground state.", "The gap of a halide in r²SCAN+rVV10 is typically 25 to 35% too narrow, by our tests."], "values": {"r²SCAN_gap_without_the_coupling_eV": 2.18, "r²SCAN_gap_with_the_coupling_eV": 2.19, "valence_top_at": "near k = (0.33, 0.33, 0.21)", "conduction_bottom_at": "Γ", "valence_spin_splitting_meV": 16, "conduction_spin_splitting_meV": 0, "conduction_spin_splitting_coefficient_α_eV_Å": "under 0.05"}, "structure": {"cell": {"a": 7.59, "c": 6.743}, "sites": [["Cs", "1a", 0, 0, 0], ["K", "1d", "1/3", "2/3", 0.5], ["Pb", "1f", "2/3", "1/3", 0.5], ["Cl", "6l", 0.4, 0.0542, 0.7192]], "relaxed_in": "r²SCAN+rVV10", "starting_structure": "a calculated one from the Alexandria database"}, "ground_state": {"method": "r²SCAN+rVV10", "program": "dft", "energy_above_hull_meV_per_atom": 95, "magnetic_order": "none"}, "notes_on_the_results": {"notes": ["Without the coupling, the valence edge at M has three levels within 107 meV. With it, the second pair of levels there lies 86 meV lower than the first, and the third 133 meV lower. The closest fit to one threefold level has a split-off energy of 59 meV. That doesn't count as a value, since without the coupling another level lies only 176 meV beyond them, and may be among those pairs.", "Without the coupling, the conduction edge isn't a threefold level that lies clear of the other bands, so it gets no split-off energy.", "Spins at the valence edge: the band's two branches lie 16 meV apart, with their spins along [0 0 1]. The edge is a valley away from the k-points at which time reversal makes them meet, so it has no linear coefficient.", "Spins at the conduction edge: the band's two branches lie within 1 meV of each other. Near Γ they have no splitting that is linear in k, or one with a coefficient under 0.05 eV Å."]}, "run_times": {"this_property": ["r²SCAN single point, 2 runs (9 atoms): 8 s (36 k-points) and 13 s (150 k-points) on 4 vCPUs (Intel Xeon).", "r²SCAN single point with band energies, 2 runs (9 atoms, 36 k-points): 16 s (bands at 39 k-points) and 17 s (bands at 22 k-points) on 4 vCPUs (Intel Xeon).", "r²SCAN+SOC single point with band energies (9 atoms, 36 k-points, with a search for the band edges over many further k-points): 45 s on 16 vCPUs (Intel Xeon).", "Together these used 16 vCPU-minutes."]}}